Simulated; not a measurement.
{"formula": "Hf3AlN", "space_group": "Cmcm", "property": "dilute substitutional solute", "of": {"solute": "Cu"}, "method": {"name": "r²SCAN supercell, relaxed in a fixed cell and corrected for its strain", "program": "our DFT code", "known_error": "In pure non-magnetic metals, plain r²SCAN missed 22 measured heats of solution by 0.13 eV on average and up to 0.5, 32 changes of volume by 0.6 Å³ and up to 3.8, with transition metals' the worst, and 18 bindings with a vacancy by 0.07 eV and up to 0.2, and all three heats at saturation were 0.3 to 0.7 eV too high; no compound was checked."}, "notes": ["One atom of Cu took the place of one of Al or Hf or N in a supercell of 60 atoms that repeats every 9.9 Å, and the atoms were relaxed in the fixed cell. Each of four unlike sites was calculated.", "An element's sites are numbered in the order in which the structure lists them.", "The values leave out spin–orbit coupling."], "structure": {"cell": {"a": 3.308, "b": 11.345, "c": 8.856}, "sites": [["Hf", "4c", 0, 0.0434, 0.25], ["Hf", "8f", 0, 0.3714, 0.0421], ["Al", "4c", 0, 0.7468, 0.25], ["N", "4a", 0, 0, 0]], "relaxed_in": "r²SCAN", "starting_structure": "a calculated one from the Materials Project"}, "values": {"replaces": "Al", "heat_of_solution_from_its_element_eV": -0.27, "chemical_potential_of_the_replaced_atom_for_that_heat_from_its_element_eV": -1.05, "heat_of_solution_at_saturation_eV": 0.26, "change_of_volume_Å3_per_solute_atom": -2.6}, "ground_state": {"method": "r²SCAN", "program": "our DFT code", "energy_above_hull_meV_per_atom": 0, "magnetic_order": "none"}, "repeats": [{"of": "a solute", "report": ["Cu as a solute, by VASP in r²SCAN, with the atoms where our DFT code left them, and our DFT code's values in brackets: its heat of solution is −0.27 eV (−0.27), its heat at saturation is 0.26 eV (0.26) and it changes the volume by −2.8 Å³ (−2.6).", "Only the sites that gave those values were repeated. The repeat keeps the first calculation's atoms and supercell, so it doesn't show whether a lower form was missed, or test the supercell's size. It takes the first calculation's corrections for finer k-points and for the cell's swelling, its bulk modulus, and its chemical potentials as counted from the elements."], "run_times": {"this_calculation": ["Our DFT code, r²SCAN single point (10 atoms, 96 k-points): 7 s on 4 vCPUs (AMD EPYC 9R45)."]}}], "notes_on_the_results": {"notes": ["Its heat of solution on Al is −0.27 eV, counted from fcc Cu (space group Fm-3m), so dissolving it gives off heat. That is for the growth of the host that favours the solute most, with a chemical potential, counted from the element at 0 K, of −1.05 eV for Al, in equilibrium with solid Hf₃N from Alexandria. The heat would be 2.05 eV on Hf2, 2.16 eV on N and 2.32 eV on Hf1, in the growth that favours each. So those differences needn't be site preferences. The Cu prefers the site of Al to that of N by 2.43 eV where the host is grown poorest in Al, the site of Al to that of Hf2 by 1.82 eV where it is poorest in Hf, and the site of Al to that of N by 2.41 eV where it is poorest in N. At saturation the heat on Al is 0.26 eV, with chemical potentials, counted from the elements at 0 K, of −0.25 eV for Cu and −0.76 eV for Al, in equilibrium with solid Hf₃CuN from Alexandria. That heat depends on how stable solid Hf₃CuN really is, for which only a predicted structure was used. The higher the heat at saturation, the less dissolves.", "With the Cu on Al, relaxing moves the nearest atoms: 9 Hf by 0.03 Å inwards on average; 2 Al by 0.03 Å outwards. The Cu stays on the site, and as nearest neighbours has 9 Hf at 2.79 to 3.39 Å and 2 Al at 3.34 Å. By the cell's stress and the host's bulk modulus, each atom of Cu would shrink the crystal by 2.6 Å³, or 16% of a mean atom's volume. The Cu has next to no moment.", "On Hf2 the Cu would change the volume by −2.6 Å³, ends 0.59 Å off the site, and has 3 Al at 2.57 to 2.62 Å, 2 N at 2.77 Å and 2 Hf at 2.83 Å. On N it would change the volume by +16.7 Å³, and has 6 Hf at 2.42 to 2.46 Å. On Hf1 it would change the volume by −3.3 Å³, and has 2 N at 2.39 Å and 2 Al at 2.68 Å.", "No site between the atoms was calculated. Each cell was relaxed again after the Cu had been pushed 0.3 Å off its place, so that no symmetry could hold it. That gained no more than 0.02 eV. A lower form may still have been missed. Zero-point motion and the entropy of vibrations are left out."]}, "run_times": {"this_property": ["Our DFT code, r²SCAN single point (10 atoms, 864 k-points): 23 s on 4 vCPUs (AMD EPYC 9R45).", "Our DFT code, r²SCAN single point, 10 runs: from 13 s (10 atoms, 864 k-points) to 4.7 min (60 atoms, 144 k-points) on 16 vCPUs (AMD EPYC), summing to 19 min.", "Our DFT code, r²SCAN relaxation in a fixed cell, 12 runs (60 atoms, 16 k-points): from 28 s (6 steps) to 2.3 min (7 steps) on 16 vCPUs (AMD EPYC), summing to 14 min.", "Its runs, timed or not, include those on the perfect crystal, but not any shared ones behind its elements' energies and its competing phases."]}}